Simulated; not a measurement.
{"formula": "Sr2ZnPtO6", "space_group": "I4/m", "property": "magnetic ordering temperature, exchange couplings and magnons", "method": {"name": "r²SCAN linear response, with a classical Monte Carlo", "program": "The DFT code and UppASD 6.0.2"}, "notes": ["These values belong to the calculated collinear order, which may well not be the real one, and another order would have others.", "The spins are turned slightly, with all the electrons free to relax, and the energy is mapped on E = −Σ J e·e over pairs of unit vectors, so a positive J favours parallel spins.", "The Curie–Weiss temperature is much rougher than an ordering temperature, and can have the wrong sign where couplings compete.", "A coupling's neighbours are the number of such pairs that an atom of its first site has, on average.", "An element's sites are numbered as they come in the structure.", "The values leave out spin–orbit coupling.", "The remaining notes are on the crystal's structure and ground state.", "Without a U, r²SCAN can turn an insulating oxide or halide with moments into a metal.", "The magnetic orders were compared without spin–orbit coupling, which is strong on Pt, and can change which is lowest.", "r²SCAN can give a metal moments that are too large, or that the real one lacks, and can choose the wrong order."], "caution": "Some of these results are doubtful; see the notes after them.", "values": {"curie_temperature_K": 170, "mean_field_temperature_K": 229, "curie_weiss_temperature_K": 229, "model_keeps_the_order": true, "magnon_bandwidth_meV": 105, "spin_wave_stiffness_meV_Å2": 235, "exchange_stiffness_pJ_per_m": 1.5, "mean_spins_with_what_they_induce_μB": {"Pt": 2.0}, "chief_couplings": [{"pair": "Pt–Pt", "distance_Å": 5.53, "neighbours": 4, "J_meV": 4.03}, {"pair": "Pt–Pt", "distance_Å": 5.63, "neighbours": 8, "J_meV": 6.76}, {"pair": "Pt–Pt", "distance_Å": 7.82, "neighbours": 4, "J_meV": -1.06}, {"pair": "Pt–Pt", "distance_Å": 8.11, "neighbours": 2, "J_meV": -2.27}]}, "structure": {"cell": {"a": 5.529, "c": 8.111}, "sites": [["Sr", "4d", 0, 0.5, 0.25], ["Zn", "2a", 0, 0, 0], ["Pt", "2b", 0, 0, 0.5], ["O", "4e", 0, 0, 0.2579], ["O", "8h", 0.2083, 0.3026, 0]], "relaxed_in": "r²SCAN", "starting_structure": "a calculated one from the Open Quantum Materials Database"}, "ground_state": {"method": "r²SCAN", "program": "dft", "energy_above_hull_meV_per_atom": 34, "magnetic_order": "ferromagnetic"}, "notes_on_the_results": {"notes": ["An oxide or a halide without a gap is often a false metal, whose couplings can be far from the real crystal's.", "In this calculation it is a metal. The moments on O1 (0.19 μB) and O2 (0.20 μB) count as induced, and not as spins. Induced moments are by Hirshfeld's partitioning.", "All of one atom's couplings add up to: Pt +59.1 meV. The model fades them out between 12 and 24 Å, and each sum is of the faded ones, though the chief couplings are given whole.", "In the model this order is stable against every small turn, so no spiral, canting or other order lies lower.", "The magnons are from linear spin-wave theory without anisotropy. The higher magnons would be broadened by the electrons' spin flips.", "The response is on a k-mesh of 729 points, with a smearing of 0.1 eV.", "A metal's distant couplings converge slowly. In our test on 142 metals of up to 16 atoms, by the force theorem, a k-mesh 1.5 times as fine, with the couplings faded out by 36 Å, changed the mean-field temperature by a median 1%. It changed those stiffnesses and magnon speeds that we would give as values by a median 3%, and one in ten by over 14%, and it reversed the order's stability against small turns in 9 of the metals.", "The remaining notes are on the crystal's structure and ground state.", "By the formula's charges, its Pt has four 5d electrons, and in an octahedron spin–orbit coupling usually leaves such an ion with no moment (J = 0). So the real crystal may well have no moments on Pt, and no order of them. In our tests K₂OsBr₆ and Ba₂YIrO₆ kept their moments even with the coupling, though both are really non-magnetic (Warzanowski et al., doi:10.1103/PhysRevB.108.125120, 2023; and Hammerath et al., arXiv:1707.06027, 2017)."]}, "run_times": {"this_property": ["r²SCAN single point (10 atoms, 5×5×5 k-mesh, spin-polarised, light settings): 10 s on 4 vCPUs (AMD EPYC).", "r²SCAN single point with exchange couplings (10 atoms, 9×9×9 k-mesh, spin-polarised): 6.7 min on 4 vCPUs (Intel Xeon).", "UppASD, classical Heisenberg Monte Carlo temperature scan with the model's ground state and spin waves (1 spin and 228 couplings per cell, supercells of some thousands of spins): 3.7 min on 2 vCPUs (AMD EPYC).", "Together these used 35 vCPU-minutes."]}}